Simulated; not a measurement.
{"formula": "C6H4N2O5", "space_group": "P2_12_12_1", "property": "band gap", "method": {"name": "HSE06, without phonons or spin–orbit coupling, but for the values that name the coupling", "program": "dft", "known_error": ""}, "notes": ["Coordinates of k are in the reciprocal axes of the conventional cell."], "values": {"band_gap_eV": 3.13, "gap_type": "direct", "valence_top_at": "Γ", "conduction_bottom_at": "Γ", "least_direct_gap_eV": 3.13, "band_gap_with_spin_orbit_eV": 3.13}, "structure": {"cell": {"a": 5.878, "b": 8.685, "c": 13.116}, "sites": [["C", "4a", 0.0596, 0.1015, 0.0199], ["C", "4a", 0.0681, 0.9677, 0.178], ["C", "4a", 0.1396, 0.4019, 0.3438], ["C", "4a", 0.1458, 0.5362, 0.5044], ["C", "4a", 0.1954, 0.919, 0.2716], ["C", "4a", 0.2456, 0.4375, 0.4347], ["H", "4a", 0.0884, 0.9332, 0.7326], ["H", "4a", 0.1525, 0.1779, 0.97], ["H", "4a", 0.2124, 0.3216, 0.2898], ["H", "4a", 0.2246, 0.5624, 0.5768], ["O", "4a", 0.0459, 0.1076, 0.4569], ["O", "4a", 0.0502, 0.2178, 0.6051], ["O", "4a", 0.1124, 0.0092, 0.7908], ["O", "4a", 0.1211, 0.8162, 0.3247], ["O", "4a", 0.1451, 0.8627, 0.6297], ["N", "4a", 0.0381, 0.6344, 0.9594], ["N", "4a", 0.1624, 0.0699, 0.11]], "relaxed_in": "r²SCAN+rVV10", "starting_structure": "a measured one from the Crystallography Open Database"}, "ground_state": {"method": "r²SCAN+rVV10", "program": "dft", "energy_above_hull_meV_per_atom": 480, "band_gap_eV": 2.3, "magnetic_order": "none"}, "notes_on_the_results": {"notes": ["The valence bands are as high at the zone-boundary point k = (0, 0.5, 0), to within 0.01 eV.", "Spin–orbit coupling doesn't change the gap in r²SCAN on this structure, and so is taken not to change HSE06's.", "The remaining notes are on the crystal's structure and ground state.", "Its volume ends 7% smaller than in the measured structure from which it began. The calculation leaves out thermal and zero-point expansion."]}, "run_times": {"this_property": ["HSE06 single point with band energies (68 atoms, 16 k-points, bands at 4 k-points): 63 s on 32 vCPUs (Intel Xeon).", "r²SCAN single point, 2 runs (68 atoms): 22 s (16 k-points) and 32 s (60 k-points) on 16 vCPUs (Intel Xeon).", "r²SCAN single point with band energies, 2 runs (68 atoms, 16 k-points): 11 s (bands at 8 k-points) and 83 s (bands at 43 k-points) on 16 vCPUs.", "r²SCAN+SOC single point with band energies (68 atoms, 16 k-points, with a search for the band edges over many further k-points): 4.5 min on 16 vCPUs (Intel Xeon).", "Together these used 2.4 vCPU-hours.", "Of these, the runs added for a study of the band edges with spin–orbit coupling (methods run: r²SCAN, r²SCAN+SOC) used 1.9 vCPU-hours.", "A calculation may also rest on runs that weren't added for it."]}}